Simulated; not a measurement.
{"material": "amorphous Ta₂Zr₂O₉ on Ge", "family": "amorphous insulators on silicon, germanium and other cubic channels", "design": {"channel": "Ge", "host": "Ta", "guest": "Zr", "share": 0.5, "nitrogen": 0}, "what": "one periodic stack of amorphous Ta₂Zr₂O₉ and Ge(001), with two interfaces", "formula": "Ta18Zr18Ge88O97", "method": "A stack is periodic, with two abrupt interfaces on Ge(001), and has no native oxide, interlayer, hydrogen or fixed charge. The insulator has just enough extra anions to take the electrons of the faces' cut bonds. The insulator was melted and quenched between the faces by the learned potential PET-MAD, with every mass set to 25 u, under restraints that keep the channel whole, its back bonds free of anions, the anions apart and the film unpolarised. Then r²SCAN relaxed it for up to about eight steps at one k-point, with the channel's inner planes held, and lined up the two sides by the potentials at their atoms. The insulator's edges are medians over 6 cells of the glass alone, which PET-MAD quenched and r²SCAN relaxed. They are from PBE0 with 1/ε∞ of exact exchange, in one snapshot of PET-MAD's zero-point and 300 K vibrations. The channel's edges are HSE06's at r²SCAN's lattice, with the valence edge raised as spin–orbit coupling raises r²SCAN's. The code is our DFT code, but for the channel's lattice and spin–orbit shift and the glass's ε∞, which are VASP's.", "check_against_measurements": {"summary": "This method failed its check, against internal photoemission from one group on 12 channels and photoemission from seven groups on silicon. Between channels, a change in the insulator's conduction edge over the channel's valence edge was 0.68 eV off (root mean square), where 0.5 was allowed and predicting no change gives 0.70. A change of insulator was 0.69 eV off for electrons, against 0.64, and 0.87 for holes, against 0.92. Without silica, both were about twice as far off as predicting no change. Against internal photoemission, the conduction edges of insulators other than silica lay 0.5 eV too low on silicon, on average, and 0.5 eV too high on germanium. Barriers for holes were 0.7 eV too high on average, and Al₂O₃'s and HfO₂'s on silicon 0.9 to 2.3 eV too high. Nine of the alloy channels weren't compared, SiGe among them. The channel's gap, which the barrier for electrons subtracts, is unchecked, as are the density, the permittivity and the bonds.", "properties": {}}, "caveats": ["The potential feels no long-range field, and it sets where the ions near the interface end up, and so the interface's dipole. Melting eight pairs again in r²SCAN moved their mean barriers by up to 0.7 eV, and the standard errors leave that out.", "A stack has a gap if r²SCAN gives it over 0.3 eV at its one k-point. The others are averaged in, and the mean is unsound if they are the majority.", "By our own rule, a cell is partly crystallised if its cations' strongest Bragg peak is over half a perfect crystal's. Glassy ones have 0.15 to 0.4 of it, and some lie between.", "The hybrid's gaps of these glasses can miss those of real films by about 2 eV either way. Silica's is 9.9 eV against a measured 8.9 (Afanas'ev and Stesmans, 2000)."], "this_stack": {"electron_barrier_ev": 1.808, "hole_barrier_ev": 3.127, "r2scan_gap_at_one_k_point_ev": 0.626}, "mean_of_all_stacks": {"electron_barrier_ev": 1.91, "hole_barrier_ev": 3.024, "percent_with_a_gap": 100.0}, "partly_crystallised": false, "strongest_bragg_peak_of_the_cations": 0.225, "mean_atom_of_the_channel_faces": {"bonds_to_insulator_anions": 2.062, "bonds_to_insulator_cations": 0.0, "bonds_along_the_face": 0.0, "share_with_under_four_bonds": 0.0}, "largest_force_left_ev_angstrom": 0.205, "quench_ps": 13.8, "structure_from_learned_potential": {"lattice_angstrom": [[11.361, 0.0, 0.0], [0.0, 11.361, 0.0], [0.0, 0.0, 31.674]], "sites_fractional": [["Ge", 0.9946, 0.0247, 0.4483], ["Ge", 0.2171, 0.2302, 0.4529], ["Ge", 0.9712, 0.5033, 0.453], ["Ge", 0.2921, 0.7849, 0.4512], ["Ge", 0.4902, 0.9969, 0.4406], ["Ge", 0.6932, 0.2057, 0.4557], ["Ge", 0.5067, 0.5263, 0.4475], ["Ge", 0.7259, 0.7201, 0.4478], ["Ge", 0.1173, 0.3842, 0.4099], ["Ge", 0.36, 0.1296, 0.4036], ["Ge", 0.1189, 0.8726, 0.4104], ["Ge", 0.3754, 0.6366, 0.4012], ["Ge", 0.6127, 0.3669, 0.4088], ["Ge", 0.8546, 0.1339, 0.4055], ["Ge", 0.6262, 0.8707, 0.4031], ["Ge", 0.8646, 0.6195, 0.4011], ["Ge", 0.9965, 0.2551, 0.362], ["Ge", 0.2412, 0.9954, 0.3606], ["Ge", 0.9986, 0.7479, 0.3613], ["Ge", 0.2466, 0.5003, 0.3615], ["Ge", 0.4932, 0.2492, 0.3601], ["Ge", 0.7494, 0.9982, 0.3592], ["Ge", 0.5031, 0.7522, 0.3569], ["Ge", 0.7414, 0.489, 0.3599], ["Ge", 0.125, 0.125, 0.3138], ["Ge", 0.375, 0.375, 0.3138], ["Ge", 0.125, 0.625, 0.3138], ["Ge", 0.375, 0.875, 0.3138], ["Ge", 0.625, 0.125, 0.3138], ["Ge", 0.875, 0.375, 0.3138], ["Ge", 0.625, 0.625, 0.3138], ["Ge", 0.875, 0.875, 0.3138], ["Ge", 0.0, 0.0, 0.269], ["Ge", 0.25, 0.25, 0.269], ["Ge", 0.0, 0.5, 0.269], ["Ge", 0.25, 0.75, 0.269], ["Ge", 0.5, 0.0, 0.269], ["Ge", 0.75, 0.25, 0.269], ["Ge", 0.5, 0.5, 0.269], ["Ge", 0.75, 0.75, 0.269], ["Ge", 0.125, 0.375, 0.2242], ["Ge", 0.375, 0.125, 0.2242], ["Ge", 0.125, 0.875, 0.2242], ["Ge", 0.375, 0.625, 0.2242], ["Ge", 0.625, 0.375, 0.2242], ["Ge", 0.875, 0.125, 0.2242], ["Ge", 0.625, 0.875, 0.2242], ["Ge", 0.875, 0.625, 0.2242], ["Ge", 0.0, 0.25, 0.1793], ["Ge", 0.25, 0.0, 0.1793], ["Ge", 0.0, 0.75, 0.1793], ["Ge", 0.25, 0.5, 0.1793], ["Ge", 0.5, 0.25, 0.1793], ["Ge", 0.75, 0.0, 0.1793], ["Ge", 0.5, 0.75, 0.1793], ["Ge", 0.75, 0.5, 0.1793], ["Ge", 0.125, 0.125, 0.1345], ["Ge", 0.375, 0.375, 0.1345], ["Ge", 0.125, 0.625, 0.1345], ["Ge", 0.375, 0.875, 0.1345], ["Ge", 0.625, 0.125, 0.1345], ["Ge", 0.875, 0.375, 0.1345], ["Ge", 0.625, 0.625, 0.1345], ["Ge", 0.875, 0.875, 0.1345], ["Ge", 0.0028, 0.0053, 0.0856], ["Ge", 0.2495, 0.2552, 0.0864], ["Ge", 0.0133, 0.4854, 0.0912], ["Ge", 0.2529, 0.7498, 0.091], ["Ge", 0.4961, 0.0071, 0.0927], ["Ge", 0.7619, 0.2472, 0.0847], ["Ge", 0.5049, 0.4984, 0.0863], ["Ge", 0.7533, 0.7449, 0.0916], ["Ge", 0.1141, 0.3609, 0.0367], ["Ge", 0.3844, 0.1304, 0.044], ["Ge", 0.1392, 0.8801, 0.0455], ["Ge", 0.3707, 0.626, 0.0447], ["Ge", 0.6479, 0.3843, 0.0393], ["Ge", 0.9001, 0.1348, 0.0312], ["Ge", 0.6243, 0.8796, 0.0547], ["Ge", 0.885, 0.6128, 0.0529], ["Ge", 0.9954, 0.2597, 0.957], ["Ge", 0.2915, 0.9755, 1.0], ["Ge", 0.0081, 0.7399, 0.012], ["Ge", 0.2117, 0.5367, 0.9997], ["Ge", 0.5342, 0.2391, 0.9993], ["Ge", 0.7333, 0.0027, 0.0053], ["Ge", 0.498, 0.7693, 0.0078], ["Ge", 0.8115, 0.4854, 0.9949], ["O", 0.3023, 0.5374, 0.9552], ["O", 0.2503, 0.0469, 0.6766], ["O", 0.9922, 0.6056, 0.5847], ["O", 0.8087, 0.7551, 0.4932], ["O", 0.6549, 0.4723, 0.8493], ["O", 0.7324, 0.3436, 0.5866], ["O", 0.45, 0.6402, 0.565], ["O", 0.1356, 0.2829, 0.9322], ["O", 0.4586, 0.0689, 0.8105], ["O", 0.998, 0.6489, 0.8237], ["Ta", 0.8285, 0.1461, 0.8651], ["O", 0.4705, 0.5143, 0.8957], ["O", 0.8941, 0.7998, 0.9796], ["O", 0.8167, 0.5297, 0.5392], ["Ta", 0.6973, 0.3806, 0.8013], ["O", 0.113, 0.1164, 0.4624], ["Zr", 0.0464, 0.3696, 0.6744], ["O", 0.7899, 0.2587, 0.8195], ["Zr", 0.5581, 0.6333, 0.8593], ["O", 0.0896, 0.37, 0.6104], ["O", 0.1082, 0.5224, 0.9007], ["O", 0.6258, 0.1119, 0.9827], ["Ta", 0.0079, 0.5027, 0.7807], ["O", 0.5882, 0.0925, 0.4695], ["O", 0.2537, 0.0022, 0.8615], ["Ta", 0.1549, 0.9151, 0.6744], ["O", 0.1021, 0.8562, 0.7262], ["Ta", 0.7586, 0.7484, 0.9456], ["O", 0.0699, 0.3848, 0.743], ["O", 0.4874, 0.3274, 0.6607], ["O", 0.1009, 0.6434, 0.982], ["O", 0.427, 0.8362, 0.7952], ["Ta", 0.5309, 0.9299, 0.6631], ["O", 0.4952, 0.0863, 0.6644], ["O", 0.8758, 0.3968, 0.4741], ["O", 0.438, 0.07, 0.904], ["O", 0.9925, 0.8265, 0.5523], ["O", 0.2392, 0.6577, 0.5859], ["O", 0.9617, 0.0819, 0.8351], ["O", 0.8627, 0.0138, 0.7139], ["O", 0.8822, 0.4233, 0.6856], ["Zr", 0.2699, 0.1431, 0.9056], ["Zr", 0.4881, 0.4972, 0.6991], ["O", 0.3908, 0.6419, 0.7375], ["O", 0.2682, 0.6982, 0.4976], ["Zr", 0.1691, 0.3823, 0.8661], ["O", 0.5783, 0.7208, 0.6405], ["O", 0.288, 0.2187, 0.602], ["Ta", 0.7302, 0.7645, 0.6327], ["Ta", 0.5204, 0.1792, 0.7745], ["O", 0.6602, 0.4745, 0.6723], ["O", 0.5077, 0.2905, 0.9481], ["O", 0.8632, 0.045, 0.5947], ["O", 0.8261, 0.4679, 0.7755], ["Zr", 0.4194, 0.9247, 0.8499], ["O", 0.9873, 0.1952, 0.663], ["O", 0.1524, 0.1945, 0.8582], ["O", 0.4682, 0.8446, 0.7083], ["O", 0.2261, 0.4574, 0.5559], ["O", 0.6366, 0.0909, 0.746], ["O", 0.7817, 0.7425, 0.5788], ["Zr", 0.3493, 0.197, 0.6582], ["Zr", 0.6632, 0.3203, 0.6427], ["Ta", 0.5207, 0.7423, 0.7593], ["Ta", 0.1269, 0.5388, 0.6036], ["Ta", 0.9, 0.6762, 0.5362], ["O", 0.5415, 0.2882, 0.8232], ["O", 0.7406, 0.0186, 0.8148], ["Ta", 0.3287, 0.5803, 0.5335], ["O", 0.8626, 0.8523, 0.7886], ["O", 0.8209, 0.6863, 0.6716], ["O", 0.4025, 0.8734, 0.98], ["O", 0.1617, 0.123, 0.7732], ["O", 0.6157, 0.6232, 0.4684], ["Ta", 0.1214, 0.0517, 0.8236], ["O", 0.2739, 0.5404, 0.8467], ["O", 0.6158, 0.7082, 0.9774], ["O", 0.1005, 0.8889, 0.8136], ["O", 0.8761, 0.7762, 0.8939], ["O", 0.3956, 0.8945, 0.4693], ["Ta", 0.3166, 0.5378, 0.7838], ["Zr", 0.7511, 0.8544, 0.8483], ["Zr", 0.6112, 0.0509, 0.9164], ["O", 0.2433, 0.2651, 0.5056], ["O", 0.0127, 0.9524, 0.6468], ["O", 0.0057, 0.605, 0.4947], ["Zr", 0.3854, 0.7133, 0.6213], ["O", 0.2289, 0.051, 0.9573], ["O", 0.728, 0.2485, 0.5074], ["O", 0.4436, 0.8884, 0.6173], ["O", 0.4188, 0.7479, 0.8786], ["O", 0.4171, 0.4937, 0.4927], ["O", 0.9208, 0.3926, 0.973], ["Zr", 0.0242, 0.6706, 0.8857], ["O", 0.2164, 0.2927, 0.6877], ["O", 0.0227, 0.4114, 0.8294], ["O", 0.9417, 0.6293, 0.7432], ["O", 0.1048, 0.0815, 0.5623], ["O", 0.588, 0.9281, 0.8699], ["O", 0.7474, 0.1761, 0.6605], ["O", 0.6409, 0.7449, 0.813], ["O", 0.8017, 0.5864, 0.9514], ["Zr", 0.1597, 0.26, 0.5609], ["O", 0.3629, 0.4247, 0.741], ["Zr", 0.5123, 0.3437, 0.8873], ["O", 0.9099, 0.2194, 0.909], ["Ta", 0.8818, 0.0776, 0.6562], ["O", 0.2416, 0.7981, 0.6502], ["O", 0.1609, 0.5952, 0.7723], ["Zr", 0.2959, 0.6276, 0.901], ["O", 0.3399, 0.3046, 0.8853], ["O", 0.9732, 0.2962, 0.546], ["O", 0.6145, 0.3383, 0.7522], ["O", 0.1689, 0.7513, 0.8958], ["O", 0.6702, 0.733, 0.8941], ["Ta", 0.8289, 0.3609, 0.5346], ["Ta", 0.7553, 0.9706, 0.7568], ["O", 0.7034, 0.9245, 0.6499], ["Zr", 0.7902, 0.5518, 0.712], ["O", 0.6169, 0.6044, 0.7347], ["Ta", 0.9737, 0.9891, 0.5551], ["O", 0.6631, 0.8471, 0.7405], ["O", 0.2506, 0.3744, 0.8033], ["O", 0.7022, 0.9178, 0.9576], ["O", 0.666, 0.1996, 0.889], ["O", 0.1141, 0.5372, 0.6618], ["O", 0.9253, 0.0137, 0.4995], ["O", 0.7884, 0.0043, 0.8919], ["Zr", 0.2321, 0.2767, 0.7508], ["O", 0.3975, 0.5684, 0.6548], ["Zr", 0.0181, 0.7773, 0.7739], ["O", 0.4668, 0.5987, 0.8052], ["O", 0.392, 0.1957, 0.7385]]}, "structure_after_r2scan": {"lattice_angstrom": [[11.361, 0.0, 0.0], [0.0, 11.361, 0.0], [0.0, 0.0, 31.674]], "sites_fractional": [["Ge", 0.0008, 0.0229, 0.4461], ["Ge", 0.2246, 0.2276, 0.4512], ["Ge", 0.9788, 0.5003, 0.4485], ["Ge", 0.2947, 0.784, 0.4508], ["Ge", 0.4931, 0.9965, 0.4393], ["Ge", 0.6971, 0.2034, 0.4537], ["Ge", 0.5085, 0.5267, 0.4464], ["Ge", 0.7288, 0.7185, 0.445], ["Ge", 0.1258, 0.3827, 0.4091], ["Ge", 0.3634, 0.1279, 0.4023], ["Ge", 0.121, 0.8699, 0.4103], ["Ge", 0.3772, 0.6371, 0.401], ["Ge", 0.613, 0.3656, 0.4093], ["Ge", 0.8586, 0.1316, 0.4049], ["Ge", 0.6291, 0.8713, 0.4026], ["Ge", 0.8666, 0.6168, 0.3992], ["Ge", 0.9988, 0.2555, 0.3615], ["Ge", 0.2416, 0.9945, 0.36], ["Ge", 0.9994, 0.7479, 0.36], ["Ge", 0.2494, 0.5015, 0.3602], ["Ge", 0.4948, 0.2494, 0.3591], ["Ge", 0.7508, 0.9988, 0.3582], ["Ge", 0.5046, 0.753, 0.3565], ["Ge", 0.74, 0.4876, 0.359], ["Ge", 0.125, 0.125, 0.3138], ["Ge", 0.375, 0.375, 0.3138], ["Ge", 0.125, 0.625, 0.3138], ["Ge", 0.375, 0.875, 0.3138], ["Ge", 0.625, 0.125, 0.3138], ["Ge", 0.875, 0.375, 0.3138], ["Ge", 0.625, 0.625, 0.3138], ["Ge", 0.875, 0.875, 0.3138], ["Ge", 0.0, 0.0, 0.269], ["Ge", 0.25, 0.25, 0.269], ["Ge", 0.0, 0.5, 0.269], ["Ge", 0.25, 0.75, 0.269], ["Ge", 0.5, 0.0, 0.269], ["Ge", 0.75, 0.25, 0.269], ["Ge", 0.5, 0.5, 0.269], ["Ge", 0.75, 0.75, 0.269], ["Ge", 0.125, 0.375, 0.2242], ["Ge", 0.375, 0.125, 0.2242], ["Ge", 0.125, 0.875, 0.2242], ["Ge", 0.375, 0.625, 0.2242], ["Ge", 0.625, 0.375, 0.2242], ["Ge", 0.875, 0.125, 0.2242], ["Ge", 0.625, 0.875, 0.2242], ["Ge", 0.875, 0.625, 0.2242], ["Ge", 0.0, 0.25, 0.1793], ["Ge", 0.25, 0.0, 0.1793], ["Ge", 0.0, 0.75, 0.1793], ["Ge", 0.25, 0.5, 0.1793], ["Ge", 0.5, 0.25, 0.1793], ["Ge", 0.75, 0.0, 0.1793], ["Ge", 0.5, 0.75, 0.1793], ["Ge", 0.75, 0.5, 0.1793], ["Ge", 0.125, 0.125, 0.1345], ["Ge", 0.375, 0.375, 0.1345], ["Ge", 0.125, 0.625, 0.1345], ["Ge", 0.375, 0.875, 0.1345], ["Ge", 0.625, 0.125, 0.1345], ["Ge", 0.875, 0.375, 0.1345], ["Ge", 0.625, 0.625, 0.1345], ["Ge", 0.875, 0.875, 0.1345], ["Ge", 0.0008, 0.0052, 0.0858], ["Ge", 0.2466, 0.2547, 0.0863], ["Ge", 0.01, 0.487, 0.0893], ["Ge", 0.2507, 0.7497, 0.0907], ["Ge", 0.4952, 0.007, 0.0934], ["Ge", 0.7616, 0.2466, 0.0851], ["Ge", 0.5042, 0.4984, 0.087], ["Ge", 0.753, 0.7449, 0.0918], ["Ge", 0.1199, 0.3667, 0.0339], ["Ge", 0.3784, 0.1264, 0.0448], ["Ge", 0.133, 0.8772, 0.0444], ["Ge", 0.3724, 0.6271, 0.0449], ["Ge", 0.6449, 0.3821, 0.0399], ["Ge", 0.8917, 0.1293, 0.0308], ["Ge", 0.6203, 0.8762, 0.0551], ["Ge", 0.8817, 0.616, 0.0503], ["Ge", 0.996, 0.2656, 0.9666], ["Ge", 0.2875, 0.9727, 0.0005], ["Ge", 0.0062, 0.7372, 0.0075], ["Ge", 0.2216, 0.5403, 0.998], ["Ge", 0.5273, 0.2348, 0.0033], ["Ge", 0.7224, 0.0021, 0.0063], ["Ge", 0.4936, 0.7716, 0.0079], ["Ge", 0.8022, 0.4883, 0.994], ["O", 0.3012, 0.5445, 0.9503], ["O", 0.2381, 0.0377, 0.6784], ["O", 0.9967, 0.5858, 0.5791], ["O", 0.8136, 0.7521, 0.4904], ["O", 0.6717, 0.5036, 0.8368], ["O", 0.7669, 0.3439, 0.586], ["O", 0.4482, 0.6377, 0.566], ["O", 0.1259, 0.2775, 0.9339], ["O", 0.4533, 0.0653, 0.8089], ["O", 0.9774, 0.6407, 0.8206], ["Ta", 0.8215, 0.151, 0.8741], ["O", 0.4915, 0.4835, 0.8907], ["O", 0.8984, 0.7836, 0.9698], ["O", 0.8219, 0.5237, 0.5312], ["Ta", 0.6913, 0.3766, 0.8027], ["O", 0.1185, 0.1158, 0.4589], ["Zr", 0.0384, 0.3507, 0.6713], ["O", 0.7864, 0.2655, 0.8301], ["Zr", 0.5399, 0.6233, 0.8582], ["O", 0.0946, 0.3526, 0.6097], ["O", 0.092, 0.5221, 0.8989], ["O", 0.6132, 0.1067, 0.9832], ["Ta", 0.9949, 0.4893, 0.7782], ["O", 0.5917, 0.0922, 0.468], ["O", 0.2433, 0.999, 0.8591], ["Ta", 0.1475, 0.9042, 0.6746], ["O", 0.0939, 0.8383, 0.7255], ["Ta", 0.7457, 0.7451, 0.9426], ["O", 0.0545, 0.3716, 0.7398], ["O", 0.4845, 0.3126, 0.6659], ["O", 0.1095, 0.6446, 0.9806], ["O", 0.3998, 0.8319, 0.7874], ["Ta", 0.5336, 0.9076, 0.6652], ["O", 0.4843, 0.0585, 0.6714], ["O", 0.8904, 0.3871, 0.4692], ["O", 0.4312, 0.1031, 0.9048], ["O", 0.9995, 0.8162, 0.549], ["O", 0.2382, 0.6458, 0.5873], ["O", 0.9417, 0.0776, 0.8397], ["O", 0.8501, 0.008, 0.7126], ["O", 0.8532, 0.3955, 0.677], ["Zr", 0.2512, 0.1392, 0.9065], ["Zr", 0.4782, 0.4721, 0.6976], ["O", 0.3701, 0.6236, 0.7365], ["O", 0.2721, 0.6986, 0.4981], ["Zr", 0.1541, 0.377, 0.8666], ["O", 0.583, 0.7073, 0.6377], ["O", 0.2962, 0.2075, 0.6033], ["Ta", 0.7343, 0.7503, 0.63], ["Ta", 0.5125, 0.1813, 0.7739], ["O", 0.6463, 0.4756, 0.6702], ["O", 0.486, 0.2976, 0.9555], ["O", 0.8633, 0.0313, 0.5909], ["O", 0.8223, 0.4416, 0.7682], ["Zr", 0.4008, 0.915, 0.8418], ["O", 0.9719, 0.1814, 0.6598], ["O", 0.1327, 0.1893, 0.8595], ["O", 0.4436, 0.8013, 0.6989], ["O", 0.229, 0.4486, 0.5548], ["O", 0.6315, 0.1023, 0.745], ["O", 0.7907, 0.7272, 0.5766], ["Zr", 0.3525, 0.1844, 0.6606], ["Zr", 0.707, 0.3264, 0.6429], ["Ta", 0.4972, 0.7274, 0.7549], ["Ta", 0.1272, 0.5244, 0.6024], ["Ta", 0.9062, 0.6698, 0.5316], ["O", 0.5441, 0.2842, 0.8254], ["O", 0.7153, 0.0045, 0.8104], ["Ta", 0.3296, 0.5779, 0.5335], ["O", 0.8355, 0.8398, 0.7815], ["O", 0.8187, 0.6696, 0.6704], ["O", 0.4025, 0.877, 0.979], ["O", 0.1393, 0.1167, 0.7743], ["O", 0.6174, 0.6251, 0.4659], ["Ta", 0.1004, 0.0458, 0.8248], ["O", 0.266, 0.5312, 0.8475], ["O", 0.6073, 0.7077, 0.9766], ["O", 0.0726, 0.8857, 0.8119], ["O", 0.8495, 0.7738, 0.8875], ["O", 0.3974, 0.8949, 0.4678], ["Ta", 0.3013, 0.5242, 0.7838], ["Zr", 0.7223, 0.8522, 0.845], ["Zr", 0.5955, 0.0407, 0.9176], ["O", 0.2564, 0.2531, 0.5044], ["O", 0.0051, 0.9381, 0.6461], ["O", 0.0135, 0.6034, 0.4899], ["Zr", 0.3842, 0.7055, 0.6236], ["O", 0.2212, 0.0379, 0.9564], ["O", 0.7391, 0.2457, 0.5052], ["O", 0.4522, 0.8773, 0.6169], ["O", 0.3924, 0.7393, 0.8738], ["O", 0.4203, 0.4962, 0.4923], ["O", 0.9059, 0.3949, 0.9697], ["Zr", 0.9911, 0.6616, 0.8825], ["O", 0.2053, 0.278, 0.6867], ["O", 0.0078, 0.407, 0.8287], ["O", 0.9285, 0.6163, 0.7413], ["O", 0.1106, 0.0728, 0.561], ["O", 0.5581, 0.9247, 0.8701], ["O", 0.7346, 0.1572, 0.6546], ["O", 0.6123, 0.7507, 0.8098], ["O", 0.7849, 0.5821, 0.9483], ["Zr", 0.1721, 0.2477, 0.5597], ["O", 0.3471, 0.4092, 0.7417], ["Zr", 0.4919, 0.3098, 0.8928], ["O", 0.9048, 0.2025, 0.9202], ["Ta", 0.8693, 0.0594, 0.653], ["O", 0.2344, 0.7944, 0.6468], ["O", 0.1473, 0.5808, 0.7716], ["Zr", 0.2607, 0.6356, 0.8987], ["O", 0.317, 0.3017, 0.886], ["O", 0.9918, 0.2935, 0.5404], ["O", 0.5991, 0.3422, 0.7531], ["O", 0.1314, 0.7517, 0.891], ["O", 0.6454, 0.7311, 0.8933], ["Ta", 0.8459, 0.3559, 0.5297], ["Ta", 0.7353, 0.9646, 0.7529], ["O", 0.7088, 0.9102, 0.648], ["Zr", 0.7741, 0.5401, 0.7106], ["O", 0.6083, 0.6022, 0.7339], ["Ta", 0.9801, 0.9793, 0.5533], ["O", 0.6251, 0.8589, 0.7311], ["O", 0.2322, 0.3631, 0.8035], ["O", 0.6991, 0.9148, 0.9583], ["O", 0.6557, 0.1965, 0.8967], ["O", 0.0934, 0.5209, 0.6603], ["O", 0.9344, 0.0084, 0.4977], ["O", 0.7627, 0.0013, 0.8895], ["Zr", 0.2182, 0.2653, 0.7502], ["O", 0.3922, 0.5537, 0.654], ["Zr", 0.9959, 0.7701, 0.7716], ["O", 0.451, 0.5937, 0.8031], ["O", 0.3791, 0.1855, 0.7392]]}, "definitions": "The barrier for holes is the channel's valence edge less the insulator's, and that for electrons is the insulator's conduction edge less the channel's. By our own rule, the glass's valence edge passes over one filled level for every 20 anions, which in oxides usually puts it 0.2 to 0.7 eV under the highest, and with nitrogen can put it further. Its conduction edge passes over up to as many empty levels that are spread over fewer than ten atoms.", "run_times": ["r²SCAN and HSE06 on the channel's crystal in our DFT code (8 atoms): 44 s on 16 vCPUs (Intel Xeon).", "melt, quench and vibrations of the glass with PET-MAD, 6 runs (104 atoms): 978 to 2,252 s each on 4 vCPUs (AMD EPYC, Intel Xeon).", "r²SCAN relaxation of the glass in our DFT code, 6 runs (104 atoms): 138 to 628 s each on 16 vCPUs (AMD EPYC, Intel Xeon).", "levels of the glass in our DFT code, once with HSE06 and twice with dielectric-dependent PBE0, 6 runs (104 atoms): 210 to 450 s each on 16 vCPUs (AMD EPYC).", "melt and quench of the insulator on the channel with PET-MAD, 10 runs (221 atoms): 665 to 1,558 s each on 16 vCPUs (AMD EPYC, Intel Xeon).", "r²SCAN relaxation of the stack in our DFT code, 10 runs (221 atoms): 251 to 601 s each on 16 vCPUs (AMD EPYC, Intel Xeon)."]}